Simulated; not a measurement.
{"formula": "MgGa2O4", "space_group": "Imma", "property": "point defect", "of": {"defect": "Ga on Mg's site"}, "method": {"name": "HSE06 supercell at one k-point, with the atoms held where r²SCAN left them after a search in PBEsol, and corrected for its size", "program": "VASP 6.6.1, with our DFT code for the band gap and the permittivities, and pydefect 0.10.1 for the correction"}, "notes": ["Charges from +1 to −1 were calculated, in a supercell of 84 atoms whose images lie 10.1 Å apart. There, at one mean-value k-point, away from Γ, VASP relaxed ten defect structures with PBEsol, and then, with r²SCAN, the best at each charge that the defect held. A relaxation stops, often at its first step in the second functional, once it is predicted to gain under 4 meV more in the first or 8 meV in the second, and that gain is counted. One that runs out of steps may have up to 50 meV left. The size correction (after Kumagai and Oba) uses a static permittivity of 9.1 to 10.5 by axis.", "Only the nearest neighbours are listed, so longer bonds may be left out.", "The remaining notes are on the crystal's structure and ground state.", "The gap in r²SCAN is typically 20 to 30% too narrow, by our tests."], "caution": "Some of these results are doubtful; see the notes after them.", "structure": {"cell": {"a": 5.814, "b": 5.898, "c": 8.241}, "sites": [["Mg", "4c", 0.25, 0.25, 0.25], ["Ga", "4a", 0, 0, 0], ["Ga", "4e", 0, 0.25, 0.6347], ["O", "8h", 0, 0.009, 0.2375], ["O", "8i", 0.2359, 0.25, 0.0003]], "relaxed_in": "r²SCAN", "starting_structure": "a calculated one from the Materials Project"}, "values": {"host_band_gap_eV": 4.55, "stable_charges": [1, 0], "transition_levels": [{"charges": "+1/0", "above_valence_band_eV": 4.51, "below_conduction_band_eV": 0.04, "kind": "shallow donor"}]}, "ground_state": {"method": "r²SCAN", "program": "our DFT code", "energy_above_hull_meV_per_atom": 6, "magnetic_order": "none"}, "notes_on_the_results": {"notes": ["VASP then ran HSE06 on two of the defect's structures and on the perfect cell, with the atoms held. Those are the states that were stable in r²SCAN or might become so, and the hybrid hasn't tested any other charge. The valence-band top is the perfect cell's highest level, moved by r²SCAN's step from its k-point to the true top, and the gap of 4.5 eV is HSE06's by our DFT code.", "As the Fermi level rises through the gap, the defect's charge goes from +1 to 0. (+1/0) is shallow: no deeper state of its electron was found, and a hydrogen-like model with a calculated band mass of 0.29 free-electron masses binds it by roughly 0.04 eV. No negative state was found to be stable in the gap.", "Counting from the valence-band top, the study from r²SCAN's energies, in the same gap, has (+1/0) shallow, about 0.04 eV from the conduction-band bottom by a hydrogen-like model.", "At a charge of +1, it has 6 O at 1.97 to 2.00 Å, where Mg had 6 O at 2.04 Å.", "In HSE06 some of the charge is in a band at a charge of 0, so that state is left out.", "At a charge of −1 the extra electrons spread widely from each of the search's usual starting structures that settled in PBEsol, whose conduction band lies too low. So four distorted starting structures were relaxed again at a k-point where that band lies 0.75 eV higher. None gave a settled structure with those electrons localised in the gap. A DX centre isn't ruled out.", "These further numbers aren't settled. A state at a charge of 0 isn't counted, since some of the charge is in a band. If it is counted, then by HSE06's own states, at +1 and 0, (+1/0) lies 0.71 eV inside the conduction band. The energy of so spread an electron depends on the cell. At its one k-point, the perfect crystal's lowest empty level lies 1.13 eV above the conduction-band bottom, and the electron gains up to 0.15 eV by exchange with itself.", "A shallow level's depth isn't the hybrid's own, since the model takes its mass and permittivity from the study in r²SCAN. HSE06 often makes so wide a gap too narrow, by a few tenths of an eV or, in the widest, by over 2 eV, so levels may lie further from one edge or both than is given, and one just inside the true gap may be missed.", "The remaining notes are on the crystal's structure and ground state.", "The crystal lies 6 meV per atom above another structure of this formula, one from OQMD in space group P4_122."], "on_the_method": {"known_error": "This sort of defect wasn't checked systematically, but donors' levels deeper than 0.1 eV were 0.3 eV from measured ones on average, and anion vacancies' 0.5 eV."}}, "run_times": {"this_property": ["Our DFT code, r²SCAN single point (14 atoms, 4×4×4 k-mesh): 5 s on 4 vCPUs (Intel Xeon 6975P-C).", "Our DFT code, HSE06 single point with band energies (14 atoms, 48 k-points, bands at 1 k-point): 23 s on 16 vCPUs (AMD EPYC).", "Our DFT code, r²SCAN single point with band energies (14 atoms, 5×5×5 k-mesh, bands at 4 k-points): 8 s on 4 vCPUs (AMD EPYC).", "Our DFT code, r²SCAN DFPT Γ-point phonons, permittivity and Born charges with their ground state (14 atoms, 4×4×4 k-mesh, further k-points of its own for the field's response): 25 s on 16 vCPUs (AMD EPYC).", "pydefect, finite-size charge corrections, 12 runs: 2 to 3 s each on 4 vCPUs (AMD EPYC), summing to 27 s.", "Its runs, timed or not, include those on the perfect crystal, and the semilocal search for the defect's structures."]}}